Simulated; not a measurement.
{"formula": "U2Co2Al", "space_group": "P4/mbm", "property": "plasma frequency and Fermi velocity", "method": {"name": "r²SCAN", "program": "The DFT code and BoltzTraP2 26.3.1", "known_error": "In our tests on 28 metals, its plasma frequencies missed the measured ones by 13% in the median and were mostly too high, most of all in the magnets Fe and FeSn, at 1.7 and 2.6 times the measured."}, "notes": ["BoltzTraP2 interpolated the bands from 774 irreducible k-points. The sums over the Fermi surface are at 300 K, without spin–orbit coupling. The plasma frequency is Drude's, unscreened. All electrons are taken to have one mean free path λ, which isn't calculated. Correlations that make electrons heavier are left out.", "In reality an actinide's 5f bands are much changed by spin–orbit coupling and by correlation, which are left out, so these figures are only a rough guide wherever those bands reach the Fermi level.", "These are the figures of the magnetic order that is given, and can change much with that order.", "The remaining notes are on the crystal's structure and ground state.", "r²SCAN puts the magnetic metals Cr, Fe and Co too low in energy beside many of their compounds, so one that has been made can seem unstable, most of all where that element is among its competing phases.", "A partly filled 5f shell has several states in r²SCAN, and a calculation can end in one that is up to 0.1 eV per atom above the lowest, with another gap and another ranking of the magnetic orders. In our tests, r²SCAN's volumes for metals with moments on uranium ran from 4% too small to 7% too large.", "DFT can miss strong correlation in the 5f bands of uranium, so the real states at the Fermi level may be quite different.", "r²SCAN can give a metal moments that are too large, or that the real one lacks, and can choose the wrong order."], "caution": "The crystal's structure or ground state is in some doubt; see the notes after the results.", "structure": {"cell": {"a": 6.923, "c": 3.584}, "sites": [["U", "4g", 0.1665, 0.6665, 0], ["Co", "4h", 0.3572, 0.8572, 0.5], ["Al", "2b", 0, 0, 0.5]], "relaxed_in": "r²SCAN", "starting_structure": "a calculated one from the Materials Project"}, "values": {"plasma_frequency_eV": 2.57, "rms_fermi_velocity_1e5_m_per_s": 2.38, "resistivity_times_mean_free_path_1e-16_ohm_m2": 20.8, "lowest_plasma_frequency_eV": 2.33, "highest_plasma_frequency_eV": 2.99, "resistivity_times_mean_free_path_along_best_axis_1e-16_ohm_m2": 15.6, "resistivity_times_mean_free_path_along_worst_axis_1e-16_ohm_m2": 25.1, "spin_polarisation_of_current_percent": -69}, "ground_state": {"method": "r²SCAN", "program": "dft", "energy_above_hull_meV_per_atom": 118, "magnetic_order": "ferrimagnetic"}, "notes_on_the_results": {"notes": ["The plasma frequency is 2.33 eV in the ab plane and 2.99 along c, with a root mean square of 2.57.", "The resistivity times λ is 25.1 × 10⁻¹⁶ Ω m² in the ab plane and 15.6 along c, with a harmonic mean of 20.8.", "The mean plasma frequency is 1.01 eV for the majority spin and 2.37 eV for the minority spin, which add in squares. In these sums the two spins have 0.41 and 0.36 states per eV and atom, with root-mean-square velocities of 1.28 and 3.19 × 10⁵ m/s. With one relaxation time, the current's spin polarisation is 69%, in favour of the minority spin.", "The remaining notes are on the crystal's structure and ground state.", "The ground state's moments on uranium are the spins alone, without the orbital moments that spin–orbit coupling brings. The real moments on uranium, and their order, may be quite different, and in many such metals they vanish.", "Spin–orbit coupling takes the ground state's density of states at the Fermi level from 0.82 to 1.12 per eV per atom. So large a change may come from a sharp peak, and is then unreliable."]}, "run_times": {"this_property": ["r²SCAN single point with band energies, 8 runs (10 atoms, 512 k-points, spin-polarised): from 59 s (bands at 60 k-points) to 88 s (bands at 315 k-points) on 16 vCPUs (AMD EPYC), summing to 9.5 min.", "BoltzTraP2, band interpolation and Boltzmann transport, 4 runs (10 atoms, 22 bands): from 5 s (60 irreducible k-points) to 12 s (774 irreducible k-points) on 4 vCPUs (AMD EPYC), summing to 29 s.", "Together these used 2.6 vCPU-hours."]}}